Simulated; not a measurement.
{"formula": "SrMg(SO4)2", "space_group": "R-3", "property": "refractive index and optical absorption", "method": {"name": "r²SCAN by independent particles, moved to HSE06's gap, without excitons, local fields, phonons or spin–orbit coupling", "program": "dft", "known_error": "In our tests on 54 crystals with direct gaps over 1.2 eV, it missed the refractive index measured below the gap by 3% on average, while Abbe numbers were about a quarter too high, and absorption near the edge was often only half the measured."}, "notes": ["The onsets share the error of HSE06's gap. In our tests on 19 crystals other than halides to which it gave over 6 eV, HSE06 missed the measured gap, mostly an edge of absorption, by 0.65 eV on average, and was usually too narrow.", "The remaining notes are on the crystal's structure and ground state.", "The gap in r²SCAN is typically 20 to 30% too narrow, by our tests."], "structure": {"cell": {"a": 4.794, "c": 21.244}, "sites": [["Sr", "3a", 0, 0, 0], ["Mg", "3b", 0, 0, 0.5], ["S", "6c", 0, 0, 0.2467], ["O", "6c", 0, 0, 0.3166], ["O", "18f", 0.0113, 0.2988, 0.2255]], "relaxed_in": "r²SCAN", "starting_structure": "a calculated one from the Alexandria database"}, "values": {"refractive_index_at_long_wavelengths": 1.64, "electronic_permittivity": 2.7, "refractive_index_at_589_nm": 1.65, "refractive_index_at_589_nm_by_polarisation": {"across c": 1.66, "along c": 1.64}, "birefringence_at_long_wavelengths": 0.018, "birefringence_at_589_nm": 0.019, "abbe_number": 86, "onset_of_direct_absorption_at_1_per_μm_eV": 8.98, "onset_above_band_gap_eV": 0.76, "onset_of_direct_absorption_at_10_per_μm_eV": 9.1, "direct_absorption_at_589_nm_per_μm": 0, "efficiency_of_an_ideal_solar_cell_0.5_μm_thick_by_direct_absorption_percent": 0.0}, "ground_state": {"method": "r²SCAN", "program": "dft", "energy_above_hull_meV_per_atom": 20, "magnetic_order": "none"}, "notes_on_the_results": {"notes": ["Every transition is moved up by 1.15 eV, which makes the least direct gap 8.27 eV, as in HSE06. The band gap in HSE06 is 8.22 eV, and without phonons nothing is absorbed between the two.", "The transition across r²SCAN's least direct gap, at Γ, is weak: its Kane energy 2|p|²/m is 0.10 eV, as a mean over polarisations (0.15 across c and 0.00 along c). That is summed over the 2 transitions within about 0.03 eV of the lowest. The first transition at that point whose mean Kane energy is 1 eV or more lies 1.52 eV higher.", "Direct absorption that is under 1 per μm, but can still matter in a thick piece, begins at the least direct gap of 8.27 eV.", "Up to 15 eV, the mean ε₂, smoothed, has peaks of 1.8 at 9.6 eV, 3.9 at 12.0 eV and 3.3 at 13.8 eV."]}, "run_times": {"this_property": ["HSE06 single point with band energies (12 atoms, 49 k-points, bands at 4 k-points): 14 s on 16 vCPUs (AMD EPYC).", "r²SCAN single point with independent-particle optics, 2 runs (12 atoms, 196 k-points): 15 s (1 k-point for the optics, 31 empty bands) and 6.2 min (42 empty bands) on 4 vCPUs (AMD EPYC).", "Together these used 29 vCPU-minutes."]}}